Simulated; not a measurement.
{"formula": "CsPb2IF4", "space_group": "P4/mmm", "property": "refractive index and optical absorption", "method": {"name": "r²SCAN by independent particles, moved to HSE06's gap, without excitons, local fields, phonons or spin–orbit coupling", "program": "dft", "known_error": "In our tests on 54 crystals with direct gaps over 1.2 eV, it missed the refractive index measured below the gap by 3% on average, while Abbe numbers were about a quarter too high, and absorption near the edge was often only half the measured."}, "notes": ["If p, d or f levels of Pb and I form a band edge, spin–orbit coupling mixes them, which can shrink the spread between polarisations.", "The onsets share the error of HSE06's gap. In our tests on ten halides of Tl or Pb, HSE06 without spin–orbit coupling missed the measured gap by 0.3 eV on average, either way.", "In our tests on five halides of Tl or Pb, HSE06's gap with the coupling was 0.4 to 1.0 eV narrower than the measured one.", "The remaining notes are on the crystal's structure and ground state.", "Without spin–orbit coupling, the gap in r²SCAN of a halide of Tl or Pb is typically about 10% too narrow.", "With spin–orbit coupling a gap in r²SCAN is usually too narrow, so it needn't be nearer the real one than the gap without."], "caution": "Some of these results are doubtful; see the notes after them.", "structure": {"cell": {"a": 4.19, "c": 10.954}, "sites": [["Cs", "1a", 0, 0, 0], ["Pb", "2h", 0.5, 0.5, 0.2993], ["I", "1b", 0, 0, 0.5], ["F", "4i", 0, 0.5, 0.1959]], "relaxed_in": "r²SCAN", "starting_structure": "a calculated one from the Alexandria database"}, "values": {"refractive_index_at_long_wavelengths": 1.96, "electronic_permittivity": 3.83, "refractive_index_at_589_nm": 2.03, "refractive_index_at_589_nm_by_polarisation": {"across c": 2.06, "along c": 1.96}, "birefringence_at_long_wavelengths": 0.078, "birefringence_at_589_nm": 0.099, "abbe_number": 17, "onset_of_direct_absorption_at_1_per_μm_eV": 3.56, "onset_above_band_gap_eV": 0.4, "onset_of_direct_absorption_at_10_per_μm_eV": 4.58, "direct_absorption_at_589_nm_per_μm": 0, "efficiency_of_an_ideal_solar_cell_0.5_μm_thick_by_direct_absorption_percent": 0.9}, "ground_state": {"method": "r²SCAN", "program": "dft", "energy_above_hull_meV_per_atom": 35, "magnetic_order": "none"}, "notes_on_the_results": {"notes": ["Every transition is moved up by 0.52 eV, which makes the least direct gap 3.54 eV, as in HSE06. The band gap in HSE06 is 3.16 eV, and without phonons nothing is absorbed between the two.", "The transition across r²SCAN's least direct gap, at Γ, is allowed: its Kane energy 2|p|²/m is 4.07 eV, as a mean over polarisations (6.1 across c and 0.00 along c). That is summed over the 2 transitions within about 0.03 eV of the lowest.", "Some polarisation reaches 1 per μm at 3.55 eV, and at 3.84 eV all of them do, a spread of 0.29 eV. By axis, it is first reached at 3.55 eV across c and 3.84 eV along c.", "Up to 11 eV, the mean ε₂, smoothed by 0.1 eV, has peaks of 5.4 at 5.6 eV, 6.2 at 6.4 eV and 2.5 at 8.5 eV.", "Sunlight (AM1.5G) offers 1.2 mA/cm² above the band gap of 3.16 eV, of which a film 500 nm thick on a mirror, with no reflection at its front, absorbs 0.3 by direct transitions. With only the radiative loss of a perfect absorber with that gap, a film's efficiency would be 0.9%. With so indirect a gap a real film also absorbs with a phonon's help, as silicon does, and could be far more efficient.", "Spin–orbit coupling, which is left out, narrows the least direct gap by 0.60 eV, and may move the onsets by as much. A solar cell's efficiency could be far from this one."]}, "run_times": {"this_property": ["HSE06 single point (8 atoms, 64 k-points): 18 s on 16 vCPUs (Intel Xeon).", "r²SCAN single point with independent-particle optics (8 atoms, 100 k-points, 50-point k-mesh for the optics, 77 bands, k·p interpolation between the k-points): 50 s on 4 vCPUs (Intel Xeon).", "r²SCAN single point with independent-particle optics (8 atoms, 100 k-points, 1 k-point for the optics, 17 empty bands): 15 s on 4 vCPUs (Intel Xeon).", "Together these used 9.1 vCPU-minutes."]}}